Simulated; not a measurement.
{"material": "amorphous La₀.₉Zr₀.₁O₀.₉₄N₀.₄ on GaN", "family": "amorphous insulators on GaN and silicon carbide", "design": {"channel": "GaN", "host": "La", "guest": "Zr", "share": 0.1, "nitrogen": 0.3}, "what": "one cell of amorphous La₀.₉Zr₀.₁O₀.₉₄N₀.₄", "formula": "La36Zr4N16O38", "method": "Quenched from the melt with the learned potential PET-MAD, which also gave the vibrations, and relaxed with its cell in r²SCAN (our DFT code). The gap with vibrations is from one snapshot, so its difference from the gap at rest is noisy. A gap is at Γ. It passes over one filled level for every 20 anions, and up to as many empty ones that are spread over fewer than ten atoms. The optical permittivity is from r²SCAN in VASP.", "check_against_measurements": {"summary": "Barriers for holes were compared with 18 photoemission values from three groups, mostly of simple oxides on GaN. A change of insulator within one group's values was 0.63 eV off, against 1.03 eV for predicting no change, but among the metal oxides alone it was hardly better than predicting no change. Barriers for electrons failed the same check (1.6 eV off, no better than no change), and oxynitrides, the interface's own dipole and the other properties are unchecked.", "properties": {"barrier for holes": {"bar": "missed, with an error in a change of 0.63 eV, where 0.5 was allowed and predicting no change gives 1.03", "least_change_taken_as_resolved": "0.65 eV"}}, "failed": {"barrier for electrons": "an error in a change of 1.63 eV, against a bar of 0.50 and 1.60 for predicting no change"}}, "known_limit": "Against 12 measured cases on GaN and SiC, ten of this method's conduction edges were within about 0.8 eV, as often high as low. MgO's was about 3 eV too low, and that of an oxide of Al and Ti 1.5 eV too high. So a change in the barrier for electrons between insulators was no better than predicting none.", "caveats": ["By our own rule, a cell is partly crystallised if its cations' strongest Bragg peak is over half a perfect crystal's. Glassy ones have 0.15 to 0.4 of it, and some lie between.", "The hybrid's gaps of these glasses can miss those of real films by about 2 eV either way. Silica's is 9.9 eV against a measured 8.9 (Afanas'ev and Stesmans, 2000), and MgO's barriers on GaN are 2.3 eV for holes and 0.1 for electrons, against a measured 1.2 and 2.8 (Supardan and colleagues, 2019)."], "quench_ps": 13.8, "partly_crystallised": false, "density_g_cm3": 5.44, "optical_permittivity_zz": 4.725, "gap_ev": {"r2scan": 1.906, "hse06": 2.588, "dielectric_dependent_pbe0": 3.053, "dielectric_dependent_pbe0_with_vibrations": 2.946}, "cations": {"La": {"anions_around": 5.472, "median_bond_angstrom": 2.447}, "Zr": {"anions_around": 4.75, "median_bond_angstrom": 2.09}}, "largest_force_left_ev_angstrom": 0.04, "structure_from_learned_potential": {"lattice_angstrom": [[12.227, 0.0, 0.0], [0.0, 12.227, 0.0], [0.0, 0.0, 12.227]], "sites_fractional": [["N", 0.1407, 0.5737, 0.7484], ["La", 0.9095, 0.7478, 0.0963], ["La", 0.6504, 0.7979, 0.9246], ["O", 0.7003, 0.8423, 0.6123], ["La", 0.3344, 0.1062, 0.2153], ["La", 0.403, 0.8251, 0.3702], ["N", 0.321, 0.5023, 0.9703], ["N", 0.0075, 0.8726, 0.9675], ["O", 0.6263, 0.2013, 0.813], ["O", 0.5061, 0.738, 0.7958], ["La", 0.6164, 0.9324, 0.1791], ["O", 0.0247, 0.869, 0.6572], ["La", 0.2416, 0.0149, 0.5417], ["O", 0.8959, 0.411, 0.8193], ["La", 0.4599, 0.3999, 0.0427], ["La", 0.7661, 0.2834, 0.9267], ["La", 0.8566, 0.7908, 0.7153], ["N", 0.0863, 0.0939, 0.6669], ["La", 0.7345, 0.4219, 0.4694], ["N", 0.9155, 0.0889, 0.2024], ["La", 0.7649, 0.1975, 0.2291], ["La", 0.7776, 0.5393, 0.9317], ["O", 0.6589, 0.0633, 0.3145], ["O", 0.865, 0.3146, 0.0964], ["O", 0.4605, 0.5163, 0.1884], ["Zr", 0.436, 0.507, 0.512], ["O", 0.8413, 0.1375, 0.8331], ["O", 0.0391, 0.8467, 0.2086], ["La", 0.7335, 0.9476, 0.4453], ["N", 0.7861, 0.5814, 0.5703], ["La", 0.1078, 0.5028, 0.9211], ["N", 0.3076, 0.4087, 0.4607], ["N", 0.2968, 0.7719, 0.9589], ["O", 0.0785, 0.3472, 0.2672], ["N", 0.7624, 0.5294, 0.3207], ["O", 0.2566, 0.8978, 0.6981], ["O", 0.1473, 0.054, 0.1918], ["O", 0.2106, 0.5831, 0.2303], ["La", 0.124, 0.7158, 0.3278], ["La", 0.95, 0.5207, 0.658], ["La", 0.1765, 0.8942, 0.0714], ["La", 0.0518, 0.2099, 0.1198], ["N", 0.5485, 0.3823, 0.5294], ["O", 0.7879, 0.9119, 0.8335], ["O", 0.4381, 0.2421, 0.9192], ["La", 0.1062, 0.9661, 0.8129], ["O", 0.2666, 0.8109, 0.2356], ["La", 0.9944, 0.2337, 0.7608], ["La", 0.7011, 0.0453, 0.7361], ["O", 0.7633, 0.8828, 0.0683], ["O", 0.0523, 0.1418, 0.936], ["O", 0.9581, 0.6453, 0.2617], ["O", 0.4746, 0.0574, 0.0999], ["O", 0.26, 0.0191, 0.9256], ["O", 0.6903, 0.1461, 0.0433], ["La", 0.345, 0.6224, 0.8278], ["La", 0.8489, 0.6903, 0.4151], ["O", 0.364, 0.2473, 0.6549], ["N", 0.4012, 0.5049, 0.6728], ["O", 0.4872, 0.6651, 0.4693], ["La", 0.027, 0.2635, 0.4292], ["O", 0.6155, 0.4169, 0.9212], ["O", 0.0307, 0.3614, 0.5941], ["O", 0.83, 0.0654, 0.5833], ["Zr", 0.5461, 0.1164, 0.9609], ["La", 0.5068, 0.3391, 0.744], ["La", 0.2681, 0.4099, 0.2635], ["N", 0.7461, 0.6732, 0.8089], ["Zr", 0.9798, 0.0039, 0.5558], ["O", 0.0287, 0.6517, 0.517], ["N", 0.4975, 0.7865, 0.2078], ["O", 0.7055, 0.7999, 0.3275], ["La", 0.6133, 0.6738, 0.6457], ["N", 0.9187, 0.9074, 0.4233], ["La", 0.1605, 0.7343, 0.6222], ["N", 0.5629, 0.9806, 0.875], ["La", 0.8765, 0.0119, 0.9862], ["O", 0.2323, 0.8268, 0.47], ["O", 0.7133, 0.6566, 0.0644], ["O", 0.3997, 0.2638, 0.2839], ["O", 0.8558, 0.3038, 0.3675], ["La", 0.4328, 0.2408, 0.4656], ["La", 0.3863, 0.8967, 0.8421], ["La", 0.9149, 0.4675, 0.2161], ["La", 0.6176, 0.6334, 0.2348], ["N", 0.0803, 0.0734, 0.4312], ["La", 0.2264, 0.3979, 0.65], ["O", 0.3763, 0.0369, 0.406], ["O", 0.2495, 0.2556, 0.0992], ["O", 0.1466, 0.3389, 0.8253], ["Zr", 0.0105, 0.9883, 0.2953], ["La", 0.3487, 0.672, 0.1203], ["O", 0.9511, 0.5659, 0.0289], ["La", 0.2527, 0.2077, 0.915]]}, "structure_after_r2scan": {"lattice_angstrom": [[12.572, -0.093, -0.105], [-0.093, 12.662, 0.138], [-0.105, 0.138, 11.886]], "sites_fractional": [["N", 0.1934, 0.5892, 0.7596], ["La", 0.8637, 0.7425, 0.1548], ["La", 0.659, 0.8061, 0.9137], ["O", 0.7451, 0.7648, 0.563], ["La", 0.3334, 0.083, 0.2327], ["La", 0.4076, 0.7992, 0.3772], ["N", 0.3593, 0.5275, 0.9619], ["N", 0.0354, 0.8996, 0.8925], ["O", 0.6231, 0.211, 0.8251], ["O", 0.5249, 0.7621, 0.7731], ["La", 0.6004, 0.9372, 0.1522], ["O", 0.0331, 0.9109, 0.6068], ["La", 0.2174, 0.9585, 0.4984], ["O", 0.8696, 0.4018, 0.8468], ["La", 0.4632, 0.4081, 0.0541], ["La", 0.7607, 0.2842, 0.9559], ["La", 0.87, 0.8184, 0.7064], ["N", 0.0071, 0.1501, 0.6225], ["La", 0.7216, 0.38, 0.4681], ["N", 0.941, 0.0894, 0.1529], ["La", 0.7951, 0.1493, 0.2474], ["La", 0.7643, 0.5489, 0.9528], ["O", 0.6515, 0.0306, 0.3019], ["O", 0.8799, 0.307, 0.113], ["O", 0.4523, 0.5175, 0.2062], ["Zr", 0.4502, 0.4982, 0.5119], ["O", 0.8387, 0.1478, 0.8515], ["O", 0.0357, 0.8454, 0.1933], ["La", 0.7278, 0.9068, 0.4247], ["N", 0.7686, 0.5134, 0.5881], ["La", 0.1782, 0.4984, 0.9661], ["N", 0.3078, 0.4195, 0.4727], ["N", 0.3248, 0.7923, 0.9526], ["O", 0.0833, 0.3486, 0.2729], ["N", 0.7547, 0.5026, 0.3284], ["O", 0.2536, 0.8998, 0.6826], ["O", 0.1658, 0.0547, 0.1576], ["O", 0.2066, 0.5784, 0.1697], ["La", 0.1333, 0.7051, 0.2917], ["La", 0.9179, 0.5179, 0.6997], ["La", 0.1828, 0.8973, 0.035], ["La", 0.0603, 0.2248, 0.1086], ["N", 0.5292, 0.3551, 0.5315], ["O", 0.7817, 0.9221, 0.8295], ["O", 0.4399, 0.2527, 0.9376], ["La", 0.1138, 0.0101, 0.7718], ["O", 0.2743, 0.804, 0.2204], ["La", 0.9848, 0.2602, 0.7768], ["La", 0.7056, 0.0652, 0.747], ["O", 0.7698, 0.8884, 0.07], ["O", 0.0709, 0.1565, 0.9152], ["O", 0.9673, 0.6287, 0.3061], ["O", 0.4601, 0.059, 0.0995], ["O", 0.2661, 0.0292, 0.8949], ["O", 0.6747, 0.1485, 0.067], ["La", 0.3737, 0.6422, 0.8095], ["La", 0.842, 0.6423, 0.4475], ["O", 0.3393, 0.2767, 0.705], ["N", 0.4523, 0.5217, 0.6779], ["O", 0.513, 0.6402, 0.4464], ["La", 0.0361, 0.2687, 0.4573], ["O", 0.6184, 0.4192, 0.9426], ["O", 0.0309, 0.3922, 0.6091], ["O", 0.805, 0.9853, 0.593], ["Zr", 0.5437, 0.1274, 0.9672], ["La", 0.5093, 0.3522, 0.7594], ["La", 0.2622, 0.4119, 0.2638], ["N", 0.7623, 0.6786, 0.8084], ["Zr", 0.9553, 0.0273, 0.5243], ["O", 0.9704, 0.6793, 0.6147], ["N", 0.5091, 0.7879, 0.2284], ["O", 0.7556, 0.7554, 0.3111], ["La", 0.6337, 0.647, 0.6569], ["N", 0.8817, 0.9892, 0.3634], ["La", 0.1418, 0.7377, 0.6522], ["N", 0.5663, 0.9931, 0.8837], ["La", 0.8959, 0.0005, 0.9735], ["O", 0.2112, 0.7722, 0.4649], ["O", 0.6852, 0.669, 0.0681], ["O", 0.3447, 0.2459, 0.3072], ["O", 0.8648, 0.2737, 0.3881], ["La", 0.3848, 0.2496, 0.499], ["La", 0.3952, 0.9132, 0.825], ["La", 0.914, 0.4545, 0.2294], ["La", 0.6117, 0.6238, 0.2582], ["N", 0.0901, 0.0662, 0.4074], ["La", 0.2149, 0.4305, 0.664], ["O", 0.3717, 0.9853, 0.4006], ["O", 0.2386, 0.3341, 0.0667], ["O", 0.1475, 0.3596, 0.8361], ["Zr", 0.0177, 0.9946, 0.2644], ["La", 0.3689, 0.6834, 0.1114], ["O", 0.9038, 0.576, 0.0769], ["La", 0.2619, 0.2216, 0.8969]]}, "run_times": ["r²SCAN and HSE06 on the channel's crystal in our DFT code (4 atoms): 11 s on 16 vCPUs (Intel Xeon).", "melt, quench and vibrations of the glass with PET-MAD, 6 runs (94 atoms): 855 to 1,667 s each on 4 vCPUs (AMD EPYC, Intel Xeon).", "r²SCAN relaxation of the glass in our DFT code, 6 runs (94 atoms): 215 to 1,135 s each on 16 vCPUs (AMD EPYC, Intel Xeon).", "levels of the glass in our DFT code, once with HSE06 and twice with dielectric-dependent PBE0, 6 runs (94 atoms): 375 to 855 s each on 16 vCPUs (AMD EPYC, Intel Xeon).", "melt and quench of the insulator on the channel with PET-MAD, 10 runs (272 atoms): 730 to 1,645 s each on 16 vCPUs (AMD EPYC, Intel Xeon).", "r²SCAN relaxation of the stack in our DFT code, 10 runs (362 atoms): 528 to 1,368 s each on 16 vCPUs (AMD EPYC)."]}